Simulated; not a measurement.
{"formula": "AgGaTe2", "space_group": "I-42d", "property": "quasiparticle band gap", "method": {"name": "G₀W₀ from r²SCAN, without phonons or spin–orbit coupling, but for the values that name the coupling", "program": "dft", "known_error": "In our tests on 16 compounds of silver, whose filled d levels lie near the valence top, G₀W₀ from r²SCAN was 0.2 eV narrower than the measured gap on average."}, "notes": ["G₀W₀ from r²SCAN falls short by 0.4 eV in AgI, 0.5 in ZnO and, at worst, 1.35 in CdF₂.", "For the gap with spin–orbit coupling, each band edge is moved as the coupling moves it in r²SCAN.", "The DFT code gives the quasiparticle levels, and our own scripts extrapolate them in plane waves and k-points and interpolate them onto a denser mesh of k-points."], "caution": "The crystal's structure or ground state is in some doubt; see the notes after the results.", "values": {"band_gap_eV": 1.41, "gap_type": "direct", "valence_top_at": "Γ", "conduction_bottom_at": "Γ", "least_direct_gap_eV": 1.41, "numerical_error_eV": 0.07, "quasiparticle_weight_at_valence_top": 0.76, "quasiparticle_weight_at_conduction_bottom": 0.78, "gap_between_the_same_states_in_r²SCAN_eV": 0.8, "gap_between_the_same_states_with_bare_exchange_eV": 6.3, "band_gap_with_spin_orbit_eV": 1.24, "least_direct_gap_with_spin_orbit_eV": 1.24}, "measured": ["The measured band gap is 1.32 eV, at an unstated temperature, taken here to be of the form with space group I-42d (quoted by Atuchin et al., RSC Advances, 2018).", "A measured gap includes the effects of vibrations and of spin–orbit coupling, which usually narrow it, and an optical one is lower again by the exciton's binding. Where the gap is indirect, a value that isn't said to be direct or indirect may be the lowest direct gap.", "Measured: band gap 1.32 eV.", "Measured: band gap 1.32 eV (chalcopyrite, 298 K, direct).", "Measured: band gap 1.36 eV.", "Measured: band gap 1.15 eV."], "structure": {"cell": {"a": 6.327, "c": 12.049}, "sites": [["Ag", "4a", 0, 0, 0], ["Ga", "4b", 0, 0, 0.5], ["Te", "8d", 0.2685, 0.25, 0.125]], "relaxed_in": "r²SCAN+rVV10", "starting_structure": "a measured one from the Crystallography Open Database"}, "ground_state": {"method": "r²SCAN+rVV10", "program": "dft", "energy_above_hull_meV_per_atom": 0, "band_gap_eV": 0.78, "band_gap_with_spin_orbit_eV": 0.6, "magnetic_order": "none"}, "notes_on_the_results": {"notes": ["G₀W₀ starts from r²SCAN without rVV10, whose gap on this structure is 0.80 eV.", "On 75 k-points, with the screening and the empty bands cut off at 100 eV, G₀W₀'s gap is an unconverged 1.25 eV. Extrapolating the mesh, from 32 and 75 points, changes that by +0.04 eV. Extrapolating the basis, by runs with harder PAW files and cutoffs of up to 260 eV on a coarser mesh, and by a remainder that is fitted to higher cutoffs in small cells, changes it by +0.12 eV. The numerical error is about ±0.07 eV, mostly from the basis.", "The remaining notes are on the crystal's structure and ground state.", "Learned potentials relaxed some other structures of this formula and put them higher, and DFT didn't calculate them, so one may still be lower."]}, "run_times": {"this_property": ["G₀W₀@r²SCAN quasiparticle energies with their ground state, 4 runs (8 atoms): from 12 s (4 k-points, 612 bands, 100 eV screening cutoff) to 52 s (4 k-points, 1,233 bands, 165 eV screening cutoff) on 4 vCPUs (AMD EPYC), summing to 2.6 min.", "G₀W₀@r²SCAN quasiparticle energies with their ground state, 2 runs (8 atoms): 38 s (75 k-points, 612 bands, 100 eV screening cutoff) and 46 s (4 k-points, 2,368 bands, 260 eV screening cutoff) on 16 vCPUs (AMD EPYC).", "r²SCAN+rVV10 single point with band energies, 2 runs (8 atoms, 5×5×5 k-mesh): 11 s (bands at 1 k-point) and 14 s (bands at 15 k-points) on 4 vCPUs (AMD EPYC).", "r²SCAN single point, 2 runs (8 atoms): 6 s (36 k-points) and 11 s (147 k-points) on 4 vCPUs (AMD EPYC).", "r²SCAN single point with band energies, 3 runs (8 atoms, 5×5×5 k-mesh): from 10 s (bands at 1 k-point) to 21 s (bands at 61 k-points) on 4 vCPUs (AMD EPYC), summing to 42 s.", "r²SCAN+SOC single point with band energies (8 atoms, 75 k-points, with a search for the band edges over many further k-points): 20 s on 16 vCPUs (AMD EPYC).", "Together these used 44 vCPU-minutes."]}}